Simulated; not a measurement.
{"formula": "Ca3VN3", "space_group": "Cmcm", "property": "electric field gradients and quadrupole couplings", "method": {"name": "r²SCAN", "program": "dft", "known_error": "In our tests on 74 crystals, 83 quadrupole couplings of various elements lay typically 10% from the measured ones, and within 25% four times in five, though small ones can be far off."}, "notes": ["The gradients are for atoms at rest. Vzz is the tensor's principal value of largest size. A coupling is the size of eQVzz/h, for the isotope's tabulated quadrupole moment Q (Stone, IAEA, INDC(NDS)-0833, 2021). A site's number counts its element's sites in the structure's order."], "caution": "Some of these results are doubtful; see the notes after them.", "structure": {"cell": {"a": 8.489, "b": 10.33, "c": 5.053}, "sites": [["Ca", "4c", 0, 0.1082, 0.25], ["Ca", "8g", 0.2139, 0.3848, 0.25], ["V", "4c", 0, 0.6973, 0.25], ["N", "4c", 0, 0.8728, 0.25], ["N", "8g", 0.1928, 0.6241, 0.25]], "relaxed_in": "r²SCAN", "starting_structure": "a measured one from the Crystallography Open Database"}, "values": {"sites": {"Ca1": {"Vzz_1e21_V_per_m2": -1.5, "asymmetry": 0.5, "isotope": "43Ca", "quadrupole_coupling_size_MHz": 1.48, "highest_NQR_line_MHz": 0.309}, "Ca2": {"Vzz_1e21_V_per_m2": 1.76, "asymmetry": 0.99, "isotope": "43Ca", "quadrupole_coupling_size_MHz": 1.74, "highest_NQR_line_MHz": 0.333}, "V": {"Vzz_1e21_V_per_m2": 13.4, "asymmetry": 0.61, "Vzz_axis": "along c", "isotope": "51V", "quadrupole_coupling_size_MHz": 16.9, "highest_NQR_line_MHz": 3.47}, "N1": {"Vzz_1e21_V_per_m2": 3.28, "asymmetry": 0.26, "isotope": "14N", "quadrupole_coupling_size_MHz": 1.62, "highest_NQR_line_MHz": 1.32}, "N2": {"Vzz_1e21_V_per_m2": -2.94, "asymmetry": 0.72, "isotope": "14N", "quadrupole_coupling_size_MHz": 1.45, "highest_NQR_line_MHz": 1.35}}}, "ground_state": {"method": "r²SCAN", "program": "dft", "energy_above_hull_meV_per_atom": 0, "magnetic_order": "none"}, "notes_on_the_results": {"notes": ["By Löwdin's projections, V's d orbitals hold 3.65 electrons, and dxy + dx²−y² − (dxz + dyz)/2 − dz² is −0.29, with z along the axis of Vzz. These counts move charge from anions to cations, so they compare only between sites with like neighbours, and to about 0.03 electron. A positive imbalance makes Vzz more positive, but uneven p orbitals, which aren't counted, often outweigh it.", "Where the asymmetry is near 1, Vzz's sign and axis say little.", "The remaining notes are on the crystal's structure and ground state.", "At its size, the gap in r²SCAN is typically 20 to 40% too narrow, by our tests, and can be under half the real one."]}, "run_times": {"this_property": ["r²SCAN single point with electric field gradients (14 atoms, 192 k-points): 11 s on 4 vCPUs (AMD EPYC).", "r²SCAN single point (14 atoms, 192 k-points): 9 s on 4 vCPUs (AMD EPYC).", "Together these used 80 vCPU-seconds."]}}